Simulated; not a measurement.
{"formula": "Ca5P4", "space_group": "Cmce", "property": "relaxed structure and formation energy", "method": {"name": "r²SCAN", "program": "dft", "known_error": "On compounds other than oxides and halides in our tests, it missed measured formation enthalpies by 0.06 eV per atom and volumes by 1.6% on average. Its competing phases and elements may have used any of our builds. Put on one zero, their energies agreed within 0.13 meV per atom in nine of ten, but about one magnetic run in fifty ended in another state."}, "notes": ["A learned potential took the relaxation's first steps, and DFT finished it. No distortion of lower symmetry was looked for, except any that an order of spins or orbitals brings, so the crystal may be unstable against one.", "The hull is built from a list of measured and predicted phases of these elements, in the same method. Most of those were relaxed by a learned potential and then loosely by DFT, which in a few left the potential's cell as it was.", "A label such as Ca1 counts that element's sites, in the structure's order.", "The formation energy is relative to fcc Ca and black P (measured enthalpies usually start from red P or else from white P, which lies higher)."], "structure": {"cell": {"a": 14.908, "b": 7.499, "c": 7.533}, "sites": [["Ca", "4a", 0, 0, 0], ["Ca", "16g", 0.147, 0.1688, 0.3364], ["P", "8d", 0.1962, 0, 0], ["P", "8f", 0, 0.1076, 0.6073]], "relaxed_in": "r²SCAN", "before_relaxation": {"source": "a calculated one from the Open Quantum Materials Database", "space_group": "Cmce", "cell": {"a": 14.929, "b": 7.505, "c": 7.532}, "sites": [["Ca", "4a", 0, 0, 0], ["Ca", "16g", 0.147, 0.1684, 0.3372], ["P", "8d", 0.1962, 0, 0], ["P", "8f", 0, 0.1084, 0.6074]]}}, "values": {"formation_energy_eV_per_atom": -1.329, "energy_above_hull_meV_per_atom": 0, "cohesive_energy_eV_per_atom": 3.99, "band_gap_eV": 0.88, "gap_is_direct": false, "least_direct_gap_eV": 1.29, "density_g_per_cm3": 2.56, "volume_Å3_per_atom": 23.39, "magnetic_order": "none", "dimensions_of_bonding": 3, "is_polar": false, "nearest_neighbours_Å": {"P–P": 2.28, "Ca–P": 2.87}, "neighbours": {"Ca1": "6 P (2 at 2.93, 2 at 3.05 and 2 at 3.07 Å) [CaP₆ octahedron]", "Ca2": "6 P at 2.87 to 3.25 Å", "P1": "7 Ca (2 at 2.87 and 5 at 2.93 Å)", "P2": "1 P at 2.28 Å and 8 Ca at 3.03 to 3.25 Å"}, "shortest_distances_of_other_pairs_Å": {"Ca–Ca": 3.34}, "lowest_mixture_of_other_formulas": [{"formula": "Ca4P3", "space_group": "Pbam", "share_of_atoms": 0.778, "formation_energy_eV_per_atom": -1.341, "structure_is_by_analogy": true}, {"formula": "CaP", "space_group": "P-62m", "share_of_atoms": 0.222, "formation_energy_eV_per_atom": -1.283, "structure_is_from": "the Materials Project"}], "energy_above_that_mixture_meV_per_atom": -1}, "notes_on_the_results": {"notes": ["Through its 6 P, Ca1 shares faces with 8 Ca, and corners with 16 Ca (Ca–P–Ca 121 to 143°). Through its 6 P, Ca2 shares faces with 4 Ca, edges with 7 Ca, and corners with 13 Ca (Ca–P–Ca 113 to 151°).", "Another structure of this formula, one built by analogy with a form of Ba₅P₄, in space group Pnma, is level with the crystal, and has nearly the same volume.", "The relaxed crystal is itself among the listed phases, one built by analogy with a form of Ba₅P₄.", "No moments survive from a start with parallel spins.", "The band gap is indirect, from the zone-boundary point k = (1, 0, 0) to the zone-boundary point k = (0, 0, 0.5). The least direct gap lies at a point near k = (0, 0.23, 0.22). Here k is in the reciprocal axes of the conventional cell.", "At its size, the gap in r²SCAN is typically 20 to 40% too narrow, by our tests, and can be under half the real one."]}, "run_times": {"relaxation_and_ground_state": ["The learned potential PET-MAD, first guess at the structure, which DFT may not use (18 atoms): 12 s on 4 vCPUs (AMD EPYC).", "r²SCAN single point, 2 runs (18 atoms): 16 s (3×3×3 k-mesh, spin-polarised) and 19 s (90 k-points) on 4 vCPUs (AMD EPYC).", "r²SCAN relaxation (18 atoms, 48 k-points, 6 steps): 9 s on 16 vCPUs (AMD EPYC).", "r²SCAN single point with band energies, 3 runs (18 atoms, 72 k-points): from 10 s (bands at 36 k-points) to 13 s (bands at 78 k-points) on 16 vCPUs (AMD EPYC), summing to 33 s.", "r²SCAN single point with band energies (18 atoms, 72 k-points, bands at 10 k-points): 17 s on 4 vCPUs (AMD EPYC).", "Together these used 15 vCPU-minutes."]}}